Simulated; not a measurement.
{"formula": "ZnInON", "space_group": "Pca2_1", "property": "lattice thermal conductivity", "of": {"temperature_K": 600}, "method": {"name": "the phonons' Boltzmann equation with three-phonon, four-phonon and isotope scattering, and wave-like tunnelling between branches, on forces from r²SCAN", "program": "The DFT code, phono3py 4.13 and FourPhonon 1.3, with our own scripts for the force constants", "known_error": "In our test of r²SCAN near 300 K on 44 crystals that are bonded in three dimensions, it lay typically 13% above single crystals' measured values and 50% above polycrystals', and one in ten was off by a factor of 2."}, "notes": ["The crystal is taken as perfectly ordered, and any mixing of its elements on one kind of site, as in a solid solution, would usually lower the conductivity, and greatly if their masses differ widely.", "The conductivity is a mean over directions, for the perfect lattice as it is at 0 K, whether or not that survives to this temperature.", "The force constants were fitted to the forces in 86 randomly displaced supercells, with Born charges found by perturbation theory with r²SCAN.", "The strongest bonds set the cubic forces' share, which says little of a loosely held atom.", "The carriers' medians are weighted by the heat that each mode carries, and that of the free path needn't be the product of the other two. These medians follow whichever modes still carry the heat, so more scattering can raise them.", "Branches are counted from the lowest at each wavevector.", "The phonons' mesh has 441 wavevectors, and a listed mode's share of the heat is that of all its equivalent wavevectors together. The modes nearest Γ also stand for the longer waves that the mesh misses, so their shares, and those of the lowest frequencies, depend on the mesh. The four-phonon rates are sampled at random, so the lifetime and share of a mode that is scattered mostly that way can be far off.", "Tunnelling between branches is in the conductivity, and is left out of the shares of the heat and of the medians.", "The grains' walls are taken to scatter every phonon. The values by axis within one grain have the bulk crystal's tunnelling.", "Wavevectors q are in the reciprocal axes of the conventional cell.", "The remaining notes are on the crystal's structure and ground state.", "The gap of an oxide of Zn, Cd, In or tetravalent Sn in r²SCAN is often half the real one."], "values": {"conductivity_W_per_m_K": 11, "conductivity_by_axis_W_per_m_K": {"a": 11, "b": 9.8, "c": 12}, "isotopically_pure_conductivity_W_per_m_K": 11, "conductivity_in_100_nm_grains_W_per_m_K": 6.7, "conductivity_by_axis_within_one_100_nm_grain_W_per_m_K": {"a": 6.6, "b": 5.8, "c": 7.7}, "frequency_below_which_heat_is_carried_in_100_nm_grains_cm-1": {"50%": 85, "90%": 180}, "percent_of_heat_by_the_lowest_three_branches_in_100_nm_grains": 50, "lattice_thermal_diffusivity_mm2_per_s": 3.8, "isochoric_heat_capacity_MJ_per_m3_K": 2.84, "heat_carriers": {"median_free_path_nm": 51, "median_speed_km_per_s": 2.5, "median_lifetime_ps": 20, "percent_of_heat_capacity_that_carries_half_the_heat": 1.2}, "frequency_below_which_heat_is_carried_cm-1": {"50%": 59, "90%": 156}, "percent_of_heat_by_frequency_cm-1": {"0 to 20": 5, "20 to 40": 20, "40 to 60": 25, "60 to 80": 14, "80 to 100": 8, "100 to 120": 6, "120 to 140": 7, "140 to 160": 5, "160 to 180": 3, "180 to 200": 3, "over 200": 4}, "percent_of_heat_by_branch": {"1": 22, "2": 23, "3": 22, "4": 3, "5": 2, "6": 2, "7 to 48": 26}, "modes_that_carry_the_most_heat": [{"branch": 3, "at": "q = (0, 1/7, 0)", "equivalent_wavevectors": 2, "frequency_cm-1": 39, "speed_km_per_s": 5.5, "lifetime_ps": 72, "percent_of_heat": 3.1}, {"branch": 3, "at": "q = (1/7, 0, 0)", "equivalent_wavevectors": 2, "frequency_cm-1": 45, "speed_km_per_s": 5.4, "lifetime_ps": 56, "percent_of_heat": 2.8}, {"branch": 3, "at": "q = (1/7, 1/7, 1/9)", "equivalent_wavevectors": 8, "frequency_cm-1": 69, "speed_km_per_s": 4.8, "lifetime_ps": 25, "percent_of_heat": 2.7}, {"branch": 3, "at": "q = (0, 1/7, 1/9)", "equivalent_wavevectors": 4, "frequency_cm-1": 52, "speed_km_per_s": 5.2, "lifetime_ps": 38, "percent_of_heat": 2.5}, {"branch": 3, "at": "q = (1/7, 0, 1/9)", "equivalent_wavevectors": 4, "frequency_cm-1": 57, "speed_km_per_s": 5.2, "lifetime_ps": 32, "percent_of_heat": 2.3}, {"branch": 3, "at": "q = (1/7, 1/7, 0)", "equivalent_wavevectors": 4, "frequency_cm-1": 59, "speed_km_per_s": 5.1, "lifetime_ps": 32, "percent_of_heat": 2.3}, {"branch": 3, "at": "q = (0, 0, 1/9)", "equivalent_wavevectors": 2, "frequency_cm-1": 39, "speed_km_per_s": 5.7, "lifetime_ps": 47, "percent_of_heat": 2.1}, {"branch": 2, "at": "q = (0, 0, 1/9)", "equivalent_wavevectors": 2, "frequency_cm-1": 18, "speed_km_per_s": 2.6, "lifetime_ps": 170, "percent_of_heat": 1.6}], "heat_capacity_weighted_anharmonic_linewidth_percent_of_frequency": 2.0, "cubic_forces_at_classical_thermal_displacements_percent_of_harmonic": 28, "four_phonon_percent_of_heat_carrying_phonons_scattering": 16, "tunnelling_percent_of_conductivity": 3}, "structure": {"cell": {"a": 5.875, "b": 6.817, "c": 5.464}, "sites": [["Zn", "4a", 0.0842, 0.1222, 0], ["In", "4a", 0.0801, 0.6324, 0.0019], ["O", "4a", 0.0925, 0.1096, 0.6263], ["N", "4a", 0.0721, 0.6387, 0.6116]], "relaxed_in": "r²SCAN", "starting_structure": "a calculated one from the Open Quantum Materials Database"}, "ground_state": {"method": "r²SCAN", "program": "dft", "energy_above_hull_meV_per_atom": 33, "magnetic_order": "none"}, "notes_on_the_results": {"notes": ["The conductivity would be 19% higher without four-phonon scattering, and 1% lower in the relaxation-time approximation.", "Our own correction for the longest sound waves, which phono3py's mesh samples poorly, gives 13% of the conductivity.", "Tunnelling isn't calculated again for the mean values without four-phonon scattering, with one isotope of each element and in grains, but is held at 0.36 W/(m K).", "By the fitted force constants, the lowest optical mode at Γ is 84 cm⁻¹, moving the atoms mostly along b, with 60% of its kinetic energy on In and 29% on Zn; and the lowest mode of the waves that double the cell, at q = (0, 1/2, 0), is 54 cm⁻¹, moving the atoms mostly along c, with 79% of its kinetic energy on In and 10% on Zn.", "A separate calculation of its harmonic spectrum, by frozen waves, found no imaginary mode at its own wavevectors."]}, "run_times": {"this_property": ["Drawing of randomly displaced supercells: 2 s on 4 vCPUs (Intel Xeon).", "r²SCAN single point, 82 runs: from 8 s (48 atoms, 9 k-points) to 40 s (80 atoms, 2×2×2 k-mesh) on 16 vCPUs, summing to 23 min.", "r²SCAN single point, 8 runs (48 atoms, 2×2×2 k-mesh): 22 to 27 s each on 4 vCPUs (AMD EPYC), summing to 3.4 min.", "r²SCAN DFPT permittivity and Born charges with their ground state (16 atoms, 200 k-points, further k-points of its own for the field's response): 87 s on 16 vCPUs (AMD EPYC).", "phono3py and FourPhonon, phonon Boltzmann transport with three-phonon scattering and randomly sampled four-phonon processes, after a fit of force constants to given forces (16 atoms, 441 three-phonon q-points): 7.6 min on 16 vCPUs (AMD EPYC).", "Together these used 8.7 vCPU-hours."]}}